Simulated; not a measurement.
{"formula": "RhSn2", "space_group": "I4/mcm", "property": "lattice thermal conductivity", "of": {"temperature_K": 600}, "method": {"name": "the phonons' Boltzmann equation with three-phonon, four-phonon and isotope scattering but none by electrons, and wave-like tunnelling between branches, on forces from r²SCAN", "program": "The DFT code, phono3py 4.13 and FourPhonon 1.3, with our own scripts for the force constants", "known_error": "In our test on six metals, against the lattice's part in published calculations that have the electrons' scattering, three came within 15% and three were about 2 to 4 times too high, and four carbides and nitrides that we checked for their high values were 4 to 9 times too high."}, "notes": ["The conductivity is a mean over directions, for the perfect lattice as it is at 0 K, whether or not that survives to this temperature.", "The force constants were fitted to the forces in 108 randomly displaced supercells, without the long-range forces of Born charges, which need a gap.", "In r²SCAN the crystal has no gap, or one of under 0.1 eV. Heat that electrons carry, which is most of a good metal's, is left out, and so is their scattering of phonons. In our test, InAs, InSb and black phosphorus, whose calculated gaps are under 0.1 eV, came within 13% of their measured conductivities. Cu, TiC and θ-TaN came within 15% of the lattice's part in published calculations that have that scattering, but W was 4 times as high. Al was about 2 to 3.5 times as high as published even without it. TiN, HfN, TaC and NbC, which were checked for their high values, were 4 to 9 times as high as published lattice parts.", "The strongest bonds set the cubic forces' share, which says little of a loosely held atom.", "The carriers' medians are weighted by the heat that each mode carries, and that of the free path needn't be the product of the other two. These medians follow whichever modes still carry the heat, so more scattering can raise them.", "Branches are counted from the lowest at each wavevector.", "The phonons' mesh has 1,782 wavevectors, and a listed mode's share of the heat is that of all its equivalent wavevectors together. The modes nearest Γ also stand for the longer waves that the mesh misses, so their shares, and those of the lowest frequencies, depend on the mesh. The four-phonon rates are sampled at random, so the lifetime and share of a mode that is scattered mostly that way can be far off.", "Tunnelling between branches is in the conductivity, and is left out of the shares of the heat and of the medians.", "The grains' walls are taken to scatter every phonon. The values by axis within one grain have the bulk crystal's tunnelling.", "The heat capacity and the diffusivity too are the vibrations' alone.", "The supercells' electrons are smeared by 0.2 eV, which weakens any anomaly that comes from the Fermi surface.", "Wavevectors q are in the reciprocal axes of the conventional cell.", "The values leave out spin–orbit coupling.", "The remaining notes are on the crystal's structure and ground state.", "A real form can lie above another if it is made at high pressure or temperature. DFT can also misrank two forms, as r²SCAN puts rutile above anatase, and hcp Co above bcc."], "caution": "Some of these results are doubtful; see the notes after them.", "structure": {"cell": {"a": 6.435, "c": 5.71}, "sites": [["Rh", "4a", 0, 0, 0.25], ["Sn", "8h", 0.1623, 0.6623, 0]], "relaxed_in": "r²SCAN", "starting_structure": "a measured one from the Crystallography Open Database"}, "values": {"conductivity_W_per_m_K": 1.2, "conductivity_by_axis_W_per_m_K": {"a": 1.1, "b": 1.1, "c": 1.4}, "isotopically_pure_conductivity_W_per_m_K": 1.2, "conductivity_in_100_nm_grains_W_per_m_K": 1.1, "conductivity_by_axis_within_one_100_nm_grain_W_per_m_K": {"a": 1.0, "b": 1.0, "c": 1.1}, "frequency_below_which_heat_is_carried_in_100_nm_grains_cm-1": {"50%": 61, "90%": 135}, "percent_of_heat_by_the_lowest_three_branches_in_100_nm_grains": 66, "lattice_thermal_diffusivity_mm2_per_s": 0.58, "isochoric_heat_capacity_MJ_per_m3_K": 2.09, "heat_carriers": {"median_free_path_nm": 6.0, "median_speed_km_per_s": 2.3, "median_lifetime_ps": 2.4, "percent_of_heat_capacity_that_carries_half_the_heat": 1.3}, "frequency_below_which_heat_is_carried_cm-1": {"50%": 55, "90%": 130}, "percent_of_heat_by_frequency_cm-1": {"0 to 20": 6, "20 to 40": 31, "40 to 60": 19, "60 to 80": 14, "80 to 100": 9, "100 to 120": 7, "120 to 140": 6, "140 to 160": 2, "160 to 180": 2, "over 180": 4}, "percent_of_heat_by_branch": {"1": 16, "2": 25, "3": 30, "4": 2, "5": 2, "6": 3, "7 to 18": 23}, "modes_that_carry_the_most_heat": [{"branch": 3, "at": "q = (0, 0, 1/11)", "equivalent_wavevectors": 2, "frequency_cm-1": 25, "speed_km_per_s": 4.6, "lifetime_ps": 49, "percent_of_heat": 6.6}, {"branch": 3, "at": "q = (1/9, 0, 1/11)", "equivalent_wavevectors": 8, "frequency_cm-1": 35, "speed_km_per_s": 4.3, "lifetime_ps": 7.8, "percent_of_heat": 3.5}, {"branch": 2, "at": "q = (1/9, 0, 1/11)", "equivalent_wavevectors": 8, "frequency_cm-1": 21, "speed_km_per_s": 2.6, "lifetime_ps": 22, "percent_of_heat": 3.4}, {"branch": 3, "at": "q = (1/9, 0, 0)", "equivalent_wavevectors": 4, "frequency_cm-1": 28, "speed_km_per_s": 4.8, "lifetime_ps": 10, "percent_of_heat": 3.4}, {"branch": 2, "at": "q = (1/9, 0, 0)", "equivalent_wavevectors": 4, "frequency_cm-1": 15, "speed_km_per_s": 2.6, "lifetime_ps": 18, "percent_of_heat": 1.7}, {"branch": 3, "at": "q = (1/9, 1/9, 1/11)", "equivalent_wavevectors": 8, "frequency_cm-1": 43, "speed_km_per_s": 4.3, "lifetime_ps": 4.1, "percent_of_heat": 1.6}, {"branch": 3, "at": "q = (1/9, 1/9, 0)", "equivalent_wavevectors": 4, "frequency_cm-1": 39, "speed_km_per_s": 4.6, "lifetime_ps": 5.8, "percent_of_heat": 1.5}, {"branch": 3, "at": "q = (2/9, 1/9, 1/11)", "equivalent_wavevectors": 16, "frequency_cm-1": 62, "speed_km_per_s": 4.1, "lifetime_ps": 2.5, "percent_of_heat": 1.5}], "heat_capacity_weighted_anharmonic_linewidth_percent_of_frequency": 7.9, "cubic_forces_at_classical_thermal_displacements_percent_of_harmonic": 28, "four_phonon_percent_of_heat_carrying_phonons_scattering": 18, "tunnelling_percent_of_conductivity": 15}, "ground_state": {"method": "r²SCAN", "program": "dft", "energy_above_hull_meV_per_atom": 51, "magnetic_order": "none"}, "notes_on_the_results": {"notes": ["The conductivity would be 23% higher without four-phonon scattering, and unchanged in the relaxation-time approximation.", "Our own correction for the longest sound waves, which phono3py's mesh samples poorly, gives 9% of the conductivity.", "Tunnelling isn't calculated again for the mean values without four-phonon scattering, with one isotope of each element and in grains, but is held at 0.19 W/(m K).", "By the fitted force constants, the lowest optical mode at Γ is 87 cm⁻¹, with 71% of its kinetic energy on Rh and 29% on Sn; and the lowest mode of the waves that double the cell, at the zone-boundary point q = (0, 0, 1), is 53 cm⁻¹, moving the atoms mostly perpendicular to c, with 83% of its kinetic energy on Rh and 17% on Sn.", "At 600 K its phonons are strongly damped. Heat then also shifts their frequencies, which is left out, and can change the value by a third or more.", "A separate calculation of its harmonic spectrum, by frozen waves, found no imaginary mode at its own wavevectors.", "The remaining notes are on the crystal's structure and ground state.", "The crystal lies 51 meV per atom above another structure of this formula, one built by analogy with a form of IrSn₂, in space group Fm-3m."]}, "run_times": {"this_property": ["Drawing of randomly displaced supercells: 1 s on 4 vCPUs (AMD EPYC).", "r²SCAN single point, 94 runs: from 11 s (18 atoms, 60 k-points) to 56 s (30 atoms, 96 k-points) on 16 vCPUs (AMD EPYC), summing to 32 min.", "r²SCAN single point, 18 runs (18 atoms, 45 k-points): 24 to 35 s each on 4 vCPUs (AMD EPYC), summing to 9.1 min.", "phono3py and FourPhonon, phonon Boltzmann transport with three-phonon scattering and randomly sampled four-phonon processes, after a fit of force constants to given forces (6 atoms, 1,782 three-phonon q-points): 2.8 min on 16 vCPUs (Intel Xeon).", "Together these used 9.8 vCPU-hours."]}}